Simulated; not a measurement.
{"series": "The ions of WCl5X, in the gas", "what_changes": "the ligand X", "about": "These values are gathered from the members' own records, and the series may have further members that aren't given here. A pair of members is compared in the methods that have both. The methods disagree on it if two put it in opposite orders, each by more than any stated margin, and it's otherwise too close to tell if one is within that margin. Signs are counted likewise. A percentage is null where the mean size is within the margin. Agreement between methods doesn't show that they're right.", "quantities": [{"quantity": "the vertical ionisation energy, in eV", "methods_and_checks": ["Single points in PySCF, in a triple-zeta basis with diffuse functions (quadruple zeta for CCSD(T)), on ωB97X-D3(BJ) structures, with a shared spin–orbit shift and, unless the value is vertical, zero-point energy. A member may never have been made. The check that follows covers only the members that are marked as within it. On 24 measured vertical ionisation energies of transition metals' compounds (d⁰ and d¹⁰ halides and oxides, metallocenes and two carbonyls), ωB97M-V is off by a mean of 0.22 eV (2.3%), which passes the limit of 5% that was set beforehand, as do its trends."], "members": [{"member": "WHCl5 (X = H)", "note": "In B2GP-PLYP-D3(BJ), WHCl5⁺ at the neutral's structure slid away from the electronic state that it started in.", "ωB97M-V": 10.65, "PBE0-D3(BJ)": 10.3, "r²SCAN-D4": 10.04, "B2GP-PLYP-D3(BJ)": 10.64, "CCSD(T)": 10.53}, {"member": "WEtCl5 (X = Et)", "ωB97M-V": 9.96, "PBE0-D3(BJ)": 9.66, "r²SCAN-D4": 9.45, "B2GP-PLYP-D3(BJ)": 9.84}, {"member": "W(iPr)Cl5 (X = iPr, isopropyl)", "ωB97M-V": 9.72, "PBE0-D3(BJ)": 9.41, "r²SCAN-D4": 9.2, "B2GP-PLYP-D3(BJ)": 9.49}, {"member": "W(tBu)Cl5 (X = tBu, tert-butyl)", "ωB97M-V": 9.5, "PBE0-D3(BJ)": 9.2, "r²SCAN-D4": 9.0, "B2GP-PLYP-D3(BJ)": 9.3}, {"member": "W(CF3)Cl5 (X = CF3, trifluoromethyl)", "ωB97M-V": 10.53, "PBE0-D3(BJ)": 10.23, "r²SCAN-D4": 9.98, "B2GP-PLYP-D3(BJ)": 10.48}, {"member": "W(vinyl)Cl5 (X = vinyl, vinyl)", "ωB97M-V": 10.08, "PBE0-D3(BJ)": 9.91, "r²SCAN-D4": 9.7, "B2GP-PLYP-D3(BJ)": 10.04}, {"member": "WPhCl5 (X = Ph)", "ωB97M-V": 9.09, "PBE0-D3(BJ)": 8.99, "r²SCAN-D4": 8.88, "B2GP-PLYP-D3(BJ)": 9.14}, {"member": "WFCl5 (X = F)", "ωB97M-V": 11.38, "PBE0-D3(BJ)": 10.93, "r²SCAN-D4": 10.65, "B2GP-PLYP-D3(BJ)": 11.24, "CCSD(T)": 11.19}, {"member": "WCl6 (X = Cl)", "ωB97M-V": 11.26, "PBE0-D3(BJ)": 10.8, "r²SCAN-D4": 10.53, "B2GP-PLYP-D3(BJ)": 11.09, "CCSD(T)": 11.06}, {"member": "WCl5(NCO) (X = NCO, isocyanato)", "ωB97M-V": 11.13, "PBE0-D3(BJ)": 10.66, "r²SCAN-D4": 10.31, "B2GP-PLYP-D3(BJ)": 10.94}, {"member": "WCl5(NH2) (X = NH2, amido)", "ωB97M-V": 10.49, "PBE0-D3(BJ)": 10.06, "r²SCAN-D4": 9.78, "B2GP-PLYP-D3(BJ)": 10.34, "CCSD(T)": 10.39}, {"member": "WCl5(NHMe) (X = NHMe, methylamido)", "ωB97M-V": 10.0, "PBE0-D3(BJ)": 9.71, "r²SCAN-D4": 9.49, "B2GP-PLYP-D3(BJ)": 9.94}, {"member": "WCl5(NHtBu) (X = NHtBu, tert-butylamido)", "ωB97M-V": 9.81, "PBE0-D3(BJ)": 9.49, "r²SCAN-D4": 9.26, "B2GP-PLYP-D3(BJ)": 9.75}, {"member": "WCl5(NEtMe) (X = NEtMe, ethylmethylamido)", "ωB97M-V": 9.59, "PBE0-D3(BJ)": 9.35, "r²SCAN-D4": 9.18, "B2GP-PLYP-D3(BJ)": 9.6}, {"member": "WCl5(NEt2) (X = NEt2, diethylamido)", "ωB97M-V": 9.51, "PBE0-D3(BJ)": 9.26, "r²SCAN-D4": 9.08, "B2GP-PLYP-D3(BJ)": 9.52}, {"member": "WCl5(NiPr2) (X = NiPr2, diisopropylamido)", "ωB97M-V": 9.43, "PBE0-D3(BJ)": 9.16, "r²SCAN-D4": 8.98, "B2GP-PLYP-D3(BJ)": 9.45}, {"member": "WCl5(OH) (X = OH, hydroxo)", "note": "In r²SCAN-D4, WCl5(OH)⁺ at the neutral's structure slid away from the electronic state that it started in.", "ωB97M-V": 11.04, "PBE0-D3(BJ)": 10.73, "r²SCAN-D4": 10.31, "B2GP-PLYP-D3(BJ)": 10.91, "CCSD(T)": 10.96}, {"member": "WCl5(OEt) (X = OEt, ethoxo)", "ωB97M-V": 10.71, "PBE0-D3(BJ)": 10.31, "r²SCAN-D4": 9.99, "B2GP-PLYP-D3(BJ)": 10.52}, {"member": "WCl5(OiPr) (X = OiPr, isopropoxo)", "ωB97M-V": 10.6, "PBE0-D3(BJ)": 10.19, "r²SCAN-D4": 9.86, "B2GP-PLYP-D3(BJ)": 10.41}, {"member": "WCl5(OtBu) (X = OtBu, tert-butoxo)", "ωB97M-V": 10.48, "PBE0-D3(BJ)": 10.08, "r²SCAN-D4": 9.73, "B2GP-PLYP-D3(BJ)": 10.3}, {"member": "WCl5(OSiMe3) (X = OSiMe3, trimethylsiloxo)", "ωB97M-V": 10.53, "PBE0-D3(BJ)": 10.1, "r²SCAN-D4": 9.69, "B2GP-PLYP-D3(BJ)": 10.35}, {"member": "WCl5(SH) (X = SH, sulfanyl)", "ωB97M-V": 10.04, "PBE0-D3(BJ)": 9.85, "r²SCAN-D4": 9.69, "B2GP-PLYP-D3(BJ)": 9.95, "CCSD(T)": 10.04}, {"member": "WCl5(SMe) (X = SMe, methanethiolato)", "ωB97M-V": 9.55, "PBE0-D3(BJ)": 9.39, "r²SCAN-D4": 9.27, "B2GP-PLYP-D3(BJ)": 9.53}], "agreement": {"margin": 0.05, "all methods": {"on_each_member's_sign": {"agree": 23, "disagree": 0}, "on_each_pair's_order": {"agree": 225, "disagree": 7, "too_close_to_tell": 21}}, "PBE0-D3(BJ) against ωB97M-V": {"on_each_member's_sign": {"agree": 23, "disagree": 0}, "on_each_pair's_order": {"agree": 234, "disagree": 1, "too_close_to_tell": 18}, "mean_difference": -0.318, "mean_absolute_difference_as_percent_of_the_mean_size": 3.1, "mean_absolute_difference_in_changes_between_members_as_percent_of_their_mean_size": 15.8}, "r²SCAN-D4 against ωB97M-V": {"on_each_member's_sign": {"agree": 23, "disagree": 0}, "on_each_pair's_order": {"agree": 227, "disagree": 2, "too_close_to_tell": 24}, "mean_difference": -0.567, "mean_absolute_difference_as_percent_of_the_mean_size": 5.5, "mean_absolute_difference_in_changes_between_members_as_percent_of_their_mean_size": 27.2}, "B2GP-PLYP-D3(BJ) against ωB97M-V": {"on_each_member's_sign": {"agree": 23, "disagree": 0}, "on_each_pair's_order": {"agree": 230, "disagree": 4, "too_close_to_tell": 19}, "mean_difference": -0.1, "mean_absolute_difference_as_percent_of_the_mean_size": 1.1, "mean_absolute_difference_in_changes_between_members_as_percent_of_their_mean_size": 13.2}, "CCSD(T) against ωB97M-V": {"on_each_member's_sign": {"agree": 6, "disagree": 0}, "on_each_pair's_order": {"agree": 15, "disagree": 0}, "mean_difference": -0.115, "mean_absolute_difference_as_percent_of_the_mean_size": 1.1, "mean_absolute_difference_in_changes_between_members_as_percent_of_their_mean_size": 14.4}}}, {"quantity": "the adiabatic ionisation energy, in eV", "methods_and_checks": ["Single points in PySCF, in a triple-zeta basis with diffuse functions (quadruple zeta for CCSD(T)), on ωB97X-D3(BJ) structures, with a shared spin–orbit shift and, unless the value is vertical, zero-point energy. A member may never have been made. Each ion has the lowest form that any start reached. Other isomers weren't searched for, and may lie lower. The check that follows covers only the members that are marked as within it. On 23 measured adiabatic ionisation energies of transition metals' compounds (small oxides, carbonyls, Cp compounds and three monofluorides), ωB97M-V is off by a mean of 0.22 eV (2.9%), which passes the limit of 5% that was set beforehand, as do its trends."], "members": [{"member": "WHCl5 (X = H)", "note": "WHCl5⁺ has 1 stretched or broken W–H bond (3.23 Å) and 1 new Cl–H contact at a bonding distance (1.29 Å). So this value isn't comparable with an intact ion's.", "ωB97M-V": 7.33, "PBE0-D3(BJ)": 7.45, "r²SCAN-D4": 7.57, "B2GP-PLYP-D3(BJ)": 7.47, "CCSD(T)": 7.48}, {"member": "WEtCl5 (X = Et)", "note": "WEtCl5⁺ has 1 stretched or broken W–C bond (3.61 Å) and 1 new C–Cl contact at a bonding distance (1.83 Å). So this value isn't comparable with an intact ion's.", "ωB97M-V": 7.11, "PBE0-D3(BJ)": 7.24, "r²SCAN-D4": 7.42, "B2GP-PLYP-D3(BJ)": 7.42}, {"member": "W(iPr)Cl5 (X = iPr, isopropyl)", "note": "W(iPr)Cl5⁺ has 1 stretched or broken W–C bond (3.81 Å) and 1 new C–Cl contact at a bonding distance (1.88 Å). So this value isn't comparable with an intact ion's.", "ωB97M-V": 6.95, "PBE0-D3(BJ)": 7.05, "r²SCAN-D4": 7.21, "B2GP-PLYP-D3(BJ)": 7.28}, {"member": "W(tBu)Cl5 (X = tBu, tert-butyl)", "note": "W(tBu)Cl5⁺ has 1 stretched or broken W–C bond (3.87 Å) and 1 new C–Cl contact at a bonding distance (1.93 Å). So this value isn't comparable with an intact ion's. ", "ωB97M-V": 6.59, "PBE0-D3(BJ)": 6.7, "r²SCAN-D4": 6.83, "B2GP-PLYP-D3(BJ)": 6.97}, {"member": "W(CF3)Cl5 (X = CF3, trifluoromethyl)", "ωB97M-V": 9.35, "PBE0-D3(BJ)": 9.07, "r²SCAN-D4": 9.01, "B2GP-PLYP-D3(BJ)": 9.2}, {"member": "W(vinyl)Cl5 (X = vinyl, vinyl)", "note": "W(vinyl)Cl5⁺ has 1 stretched or broken W–C bond (3.51 Å) and 1 new C–Cl contact at a bonding distance (1.76 Å). So this value isn't comparable with an intact ion's.", "ωB97M-V": 7.25, "PBE0-D3(BJ)": 7.43, "r²SCAN-D4": 7.64, "B2GP-PLYP-D3(BJ)": 7.61}, {"member": "WPhCl5 (X = Ph)", "ωB97M-V": 8.65, "PBE0-D3(BJ)": 8.53, "r²SCAN-D4": 8.48, "B2GP-PLYP-D3(BJ)": 8.73}, {"member": "WFCl5 (X = F)", "ωB97M-V": 10.28, "PBE0-D3(BJ)": 10.18, "r²SCAN-D4": 10.18, "B2GP-PLYP-D3(BJ)": 10.26, "CCSD(T)": 10.33}, {"member": "WCl6 (X = Cl)", "ωB97M-V": 10.16, "PBE0-D3(BJ)": 10.06, "r²SCAN-D4": 10.06, "B2GP-PLYP-D3(BJ)": 10.13, "CCSD(T)": 10.2}, {"member": "WCl5(NCO) (X = NCO, isocyanato)", "ωB97M-V": 9.99, "PBE0-D3(BJ)": 9.91, "r²SCAN-D4": 9.91, "B2GP-PLYP-D3(BJ)": 9.95}, {"member": "WCl5(NH2) (X = NH2, amido)", "ωB97M-V": 9.47, "PBE0-D3(BJ)": 9.3, "r²SCAN-D4": 9.2, "B2GP-PLYP-D3(BJ)": 9.39, "CCSD(T)": 9.51}, {"member": "WCl5(NHMe) (X = NHMe, methylamido)", "note": "In ωB97M-V the form found of WCl5(NHMe)⁺ lies 0.99 eV above WCl5 and NHMe⁺ (rearranged), so it's at best metastable, and a loose complex of those would be lower.", "ωB97M-V": 8.96, "PBE0-D3(BJ)": 8.8, "r²SCAN-D4": 8.71, "B2GP-PLYP-D3(BJ)": 8.97}, {"member": "WCl5(NHtBu) (X = NHtBu, tert-butylamido)", "note": "In ωB97M-V the form found of WCl5(NHtBu)⁺ lies 1.91 eV above WCl5 and NHtBu⁺ (rearranged), so it's at best metastable, and a loose complex of those would be lower.", "ωB97M-V": 8.81, "PBE0-D3(BJ)": 8.63, "r²SCAN-D4": 8.52, "B2GP-PLYP-D3(BJ)": 8.84}, {"member": "WCl5(NEtMe) (X = NEtMe, ethylmethylamido)", "note": "In ωB97M-V the form found of WCl5(NEtMe)⁺ lies 1.55 eV above WCl5 and NEtMe⁺ (rearranged), so it's at best metastable, and a loose complex of those would be lower.", "ωB97M-V": 8.67, "PBE0-D3(BJ)": 8.52, "r²SCAN-D4": 8.44, "B2GP-PLYP-D3(BJ)": 8.75}, {"member": "WCl5(NEt2) (X = NEt2, diethylamido)", "note": "In ωB97M-V the form found of WCl5(NEt2)⁺ lies 1.60 eV above WCl5 and NEt2⁺ (rearranged), so it's at best metastable, and a loose complex of those would be lower.", "ωB97M-V": 8.61, "PBE0-D3(BJ)": 8.46, "r²SCAN-D4": 8.37, "B2GP-PLYP-D3(BJ)": 8.7}, {"member": "WCl5(NiPr2) (X = NiPr2, diisopropylamido)", "note": "In ωB97M-V the form found of WCl5(NiPr2)⁺ lies 2.25 eV above WCl5 and NiPr2⁺ (rearranged), so it's at best metastable, and a loose complex of those would be lower.", "ωB97M-V": 8.53, "PBE0-D3(BJ)": 8.36, "r²SCAN-D4": 8.27, "B2GP-PLYP-D3(BJ)": 8.63}, {"member": "WCl5(OH) (X = OH, hydroxo)", "ωB97M-V": 9.9, "PBE0-D3(BJ)": 9.79, "r²SCAN-D4": 9.8, "B2GP-PLYP-D3(BJ)": 9.86, "CCSD(T)": 9.94}, {"member": "WCl5(OEt) (X = OEt, ethoxo)", "note": "In ωB97M-V the form found of WCl5(OEt)⁺ lies 0.79 eV above WCl5 and OEt⁺ (rearranged), so it's at best metastable, and a loose complex of those would be lower.", "ωB97M-V": 9.66, "PBE0-D3(BJ)": 9.53, "r²SCAN-D4": 9.52, "B2GP-PLYP-D3(BJ)": 9.6}, {"member": "WCl5(OiPr) (X = OiPr, isopropoxo)", "note": "In ωB97M-V the form found of WCl5(OiPr)⁺ lies 1.26 eV above WCl5 and OiPr⁺ (rearranged), so it's at best metastable, and a loose complex of those would be lower.", "ωB97M-V": 9.56, "PBE0-D3(BJ)": 9.45, "r²SCAN-D4": 9.44, "B2GP-PLYP-D3(BJ)": 9.54}, {"member": "WCl5(OtBu) (X = OtBu, tert-butoxo)", "note": "In ωB97M-V the form found of WCl5(OtBu)⁺ lies 0.81 eV above WCl5 and OtBu⁺ (rearranged), so it's at best metastable, and a loose complex of those would be lower.", "ωB97M-V": 9.45, "PBE0-D3(BJ)": 9.34, "r²SCAN-D4": 9.31, "B2GP-PLYP-D3(BJ)": 9.42}, {"member": "WCl5(OSiMe3) (X = OSiMe3, trimethylsiloxo)", "note": "In ωB97M-V the form found of WCl5(OSiMe3)⁺ lies 0.12 eV above WCl5 and OSiMe3⁺ (rearranged), so it's at best metastable, and a loose complex of those would be lower.", "ωB97M-V": 9.43, "PBE0-D3(BJ)": 9.31, "r²SCAN-D4": 9.32, "B2GP-PLYP-D3(BJ)": 9.42}, {"member": "WCl5(SH) (X = SH, sulfanyl)", "ωB97M-V": 9.13, "PBE0-D3(BJ)": 9.03, "r²SCAN-D4": 9.01, "B2GP-PLYP-D3(BJ)": 9.13, "CCSD(T)": 9.21}, {"member": "WCl5(SMe) (X = SMe, methanethiolato)", "note": "WCl5(SMe)⁺ has 1 new Cl–S contact at a bonding distance (2.01 Å). So this value isn't comparable with an intact ion's.", "ωB97M-V": 8.36, "PBE0-D3(BJ)": 8.59, "r²SCAN-D4": 8.88, "B2GP-PLYP-D3(BJ)": 8.92}], "agreement": {"margin": 0.05, "all methods": {"on_each_member's_sign": {"agree": 23, "disagree": 0}, "on_each_pair's_order": {"agree": 237, "disagree": 7, "too_close_to_tell": 9}}, "PBE0-D3(BJ) against ωB97M-V": {"on_each_member's_sign": {"agree": 23, "disagree": 0}, "on_each_pair's_order": {"agree": 241, "disagree": 4, "too_close_to_tell": 8}, "mean_difference": -0.0639, "mean_absolute_difference_as_percent_of_the_mean_size": 1.6, "mean_absolute_difference_in_changes_between_members_as_percent_of_their_mean_size": 11.7}, "r²SCAN-D4 against ωB97M-V": {"on_each_member's_sign": {"agree": 23, "disagree": 0}, "on_each_pair's_order": {"agree": 239, "disagree": 7, "too_close_to_tell": 7}, "mean_difference": -0.0478, "mean_absolute_difference_as_percent_of_the_mean_size": 2.5, "mean_absolute_difference_in_changes_between_members_as_percent_of_their_mean_size": 21.4}, "B2GP-PLYP-D3(BJ) against ωB97M-V": {"on_each_member's_sign": {"agree": 23, "disagree": 0}, "on_each_pair's_order": {"agree": 239, "disagree": 6, "too_close_to_tell": 8}, "mean_difference": 0.0865, "mean_absolute_difference_as_percent_of_the_mean_size": 1.5, "mean_absolute_difference_in_changes_between_members_as_percent_of_their_mean_size": 15.6}, "CCSD(T) against ωB97M-V": {"on_each_member's_sign": {"agree": 6, "disagree": 0}, "on_each_pair's_order": {"agree": 15, "disagree": 0}, "mean_difference": 0.0667, "mean_absolute_difference_as_percent_of_the_mean_size": 0.7, "mean_absolute_difference_in_changes_between_members_as_percent_of_their_mean_size": 3.7}}}, {"quantity": "the adiabatic electron affinity, in eV", "methods_and_checks": ["Single points in PySCF, in a triple-zeta basis with diffuse functions (quadruple zeta for CCSD(T)), on ωB97X-D3(BJ) structures, with a shared spin–orbit shift and, unless the value is vertical, zero-point energy. A member may never have been made. Each ion has the lowest form that any start reached. Other isomers weren't searched for, and may lie lower. The check that follows covers only the members that are marked as within it. On 36 measured adiabatic electron affinities of transition metals' compounds (mostly oxides and carbonyls, with only two halides), ωB97M-V is off by a mean of 0.20 eV (9.8%), which passes the limit of 12% that was set beforehand, as do its trends."], "members": [{"member": "WHCl5 (X = H)", "ωB97M-V": 3.98, "PBE0-D3(BJ)": 3.69, "r²SCAN-D4": 3.57, "B2GP-PLYP-D3(BJ)": 3.66, "CCSD(T)": 3.83}, {"member": "WEtCl5 (X = Et)", "note": "ωB97M-V lies 0.32 eV outside the other functionals' range for this value, so the main value is unsure. In smaller compounds of transition metals where it did so, CCSD(T) usually lay towards the others.", "ωB97M-V": 3.97, "PBE0-D3(BJ)": 3.65, "r²SCAN-D4": 3.49, "B2GP-PLYP-D3(BJ)": 3.57}, {"member": "W(iPr)Cl5 (X = iPr, isopropyl)", "note": "ωB97M-V lies 0.32 eV outside the other functionals' range for this value, so the main value is unsure. In smaller compounds of transition metals where it did so, CCSD(T) usually lay towards the others.", "ωB97M-V": 3.9, "PBE0-D3(BJ)": 3.58, "r²SCAN-D4": 3.43, "B2GP-PLYP-D3(BJ)": 3.49}, {"member": "W(tBu)Cl5 (X = tBu, tert-butyl)", "note": "ωB97M-V lies 0.32 eV outside the other functionals' range for this value, so the main value is unsure. In smaller compounds of transition metals where it did so, CCSD(T) usually lay towards the others. ", "ωB97M-V": 3.94, "PBE0-D3(BJ)": 3.62, "r²SCAN-D4": 3.46, "B2GP-PLYP-D3(BJ)": 3.51}, {"member": "W(CF3)Cl5 (X = CF3, trifluoromethyl)", "note": "ωB97M-V lies 0.32 eV outside the other functionals' range for this value, so the main value is unsure. In smaller compounds of transition metals where it did so, CCSD(T) usually lay towards the others.", "ωB97M-V": 4.48, "PBE0-D3(BJ)": 4.16, "r²SCAN-D4": 3.96, "B2GP-PLYP-D3(BJ)": 4.09}, {"member": "W(vinyl)Cl5 (X = vinyl, vinyl)", "note": "ωB97M-V lies 0.34 eV outside the other functionals' range for this value, so the main value is unsure. In smaller compounds of transition metals where it did so, CCSD(T) usually lay towards the others.", "ωB97M-V": 4.08, "PBE0-D3(BJ)": 3.74, "r²SCAN-D4": 3.56, "B2GP-PLYP-D3(BJ)": 3.68}, {"member": "WPhCl5 (X = Ph)", "note": "ωB97M-V lies 0.38 eV outside the other functionals' range for this value, so the main value is unsure. In smaller compounds of transition metals where it did so, CCSD(T) usually lay towards the others.", "ωB97M-V": 4.24, "PBE0-D3(BJ)": 3.86, "r²SCAN-D4": 3.65, "B2GP-PLYP-D3(BJ)": 3.75}, {"member": "WFCl5 (X = F)", "ωB97M-V": 4.42, "PBE0-D3(BJ)": 4.04, "r²SCAN-D4": 3.8, "B2GP-PLYP-D3(BJ)": 3.97, "CCSD(T)": 4.21}, {"member": "WCl6 (X = Cl)", "ωB97M-V": 4.44, "PBE0-D3(BJ)": 4.06, "r²SCAN-D4": 3.84, "B2GP-PLYP-D3(BJ)": 3.96, "CCSD(T)": 4.19}, {"member": "WCl5(NCO) (X = NCO, isocyanato)", "note": "ωB97M-V lies 0.39 eV outside the other functionals' range for this value, so the main value is unsure. In smaller compounds of transition metals where it did so, CCSD(T) usually lay towards the others.", "ωB97M-V": 4.4, "PBE0-D3(BJ)": 4.01, "r²SCAN-D4": 3.77, "B2GP-PLYP-D3(BJ)": 3.92}, {"member": "WCl5(NH2) (X = NH2, amido)", "ωB97M-V": 4.04, "PBE0-D3(BJ)": 3.7, "r²SCAN-D4": 3.5, "B2GP-PLYP-D3(BJ)": 3.61, "CCSD(T)": 3.81}, {"member": "WCl5(NHMe) (X = NHMe, methylamido)", "note": "ωB97M-V lies 0.33 eV outside the other functionals' range for this value, so the main value is unsure. In smaller compounds of transition metals where it did so, CCSD(T) usually lay towards the others.", "ωB97M-V": 3.96, "PBE0-D3(BJ)": 3.63, "r²SCAN-D4": 3.43, "B2GP-PLYP-D3(BJ)": 3.5}, {"member": "WCl5(NHtBu) (X = NHtBu, tert-butylamido)", "note": "ωB97M-V lies 0.34 eV outside the other functionals' range for this value, so the main value is unsure. In smaller compounds of transition metals where it did so, CCSD(T) usually lay towards the others.", "ωB97M-V": 3.98, "PBE0-D3(BJ)": 3.64, "r²SCAN-D4": 3.44, "B2GP-PLYP-D3(BJ)": 3.5}, {"member": "WCl5(NEtMe) (X = NEtMe, ethylmethylamido)", "note": "ωB97M-V lies 0.35 eV outside the other functionals' range for this value, so the main value is unsure. In smaller compounds of transition metals where it did so, CCSD(T) usually lay towards the others.", "ωB97M-V": 3.91, "PBE0-D3(BJ)": 3.56, "r²SCAN-D4": 3.35, "B2GP-PLYP-D3(BJ)": 3.37}, {"member": "WCl5(NEt2) (X = NEt2, diethylamido)", "note": "ωB97M-V lies 0.36 eV outside the other functionals' range for this value, so the main value is unsure. In smaller compounds of transition metals where it did so, CCSD(T) usually lay towards the others.", "ωB97M-V": 3.92, "PBE0-D3(BJ)": 3.56, "r²SCAN-D4": 3.35, "B2GP-PLYP-D3(BJ)": 3.38}, {"member": "WCl5(NiPr2) (X = NiPr2, diisopropylamido)", "note": "ωB97M-V lies 0.35 eV outside the other functionals' range for this value, so the main value is unsure. In smaller compounds of transition metals where it did so, CCSD(T) usually lay towards the others.", "ωB97M-V": 3.93, "PBE0-D3(BJ)": 3.57, "r²SCAN-D4": 3.36, "B2GP-PLYP-D3(BJ)": 3.36}, {"member": "WCl5(OH) (X = OH, hydroxo)", "ωB97M-V": 4.19, "PBE0-D3(BJ)": 3.82, "r²SCAN-D4": 3.59, "B2GP-PLYP-D3(BJ)": 3.75, "CCSD(T)": 4.0}, {"member": "WCl5(OEt) (X = OEt, ethoxo)", "note": "ωB97M-V lies 0.38 eV outside the other functionals' range for this value, so the main value is unsure. In smaller compounds of transition metals where it did so, CCSD(T) usually lay towards the others.", "ωB97M-V": 3.99, "PBE0-D3(BJ)": 3.61, "r²SCAN-D4": 3.38, "B2GP-PLYP-D3(BJ)": 3.51}, {"member": "WCl5(OiPr) (X = OiPr, isopropoxo)", "note": "ωB97M-V lies 0.40 eV outside the other functionals' range for this value, so the main value is unsure. In smaller compounds of transition metals where it did so, CCSD(T) usually lay towards the others.", "ωB97M-V": 3.99, "PBE0-D3(BJ)": 3.59, "r²SCAN-D4": 3.37, "B2GP-PLYP-D3(BJ)": 3.5}, {"member": "WCl5(OtBu) (X = OtBu, tert-butoxo)", "note": "ωB97M-V lies 0.39 eV outside the other functionals' range for this value, so the main value is unsure. In smaller compounds of transition metals where it did so, CCSD(T) usually lay towards the others.", "ωB97M-V": 3.94, "PBE0-D3(BJ)": 3.55, "r²SCAN-D4": 3.32, "B2GP-PLYP-D3(BJ)": 3.45}, {"member": "WCl5(OSiMe3) (X = OSiMe3, trimethylsiloxo)", "note": "ωB97M-V lies 0.39 eV outside the other functionals' range for this value, so the main value is unsure. In smaller compounds of transition metals where it did so, CCSD(T) usually lay towards the others.", "ωB97M-V": 4.03, "PBE0-D3(BJ)": 3.64, "r²SCAN-D4": 3.42, "B2GP-PLYP-D3(BJ)": 3.56}, {"member": "WCl5(SH) (X = SH, sulfanyl)", "ωB97M-V": 4.31, "PBE0-D3(BJ)": 3.97, "r²SCAN-D4": 3.79, "B2GP-PLYP-D3(BJ)": 3.83, "CCSD(T)": 4.06}, {"member": "WCl5(SMe) (X = SMe, methanethiolato)", "note": "ωB97M-V lies 0.33 eV outside the other functionals' range for this value, so the main value is unsure. In smaller compounds of transition metals where it did so, CCSD(T) usually lay towards the others.", "ωB97M-V": 4.2, "PBE0-D3(BJ)": 3.87, "r²SCAN-D4": 3.69, "B2GP-PLYP-D3(BJ)": 3.72}], "agreement": {"margin": 0.05, "all methods": {"on_each_member's_sign": {"agree": 23, "disagree": 0}, "on_each_pair's_order": {"agree": 164, "disagree": 3, "too_close_to_tell": 86}}, "PBE0-D3(BJ) against ωB97M-V": {"on_each_member's_sign": {"agree": 23, "disagree": 0}, "on_each_pair's_order": {"agree": 172, "disagree": 0, "too_close_to_tell": 81}, "mean_difference": -0.353, "mean_absolute_difference_as_percent_of_the_mean_size": 8.6, "mean_absolute_difference_in_changes_between_members_as_percent_of_their_mean_size": 16.3}, "r²SCAN-D4 against ωB97M-V": {"on_each_member's_sign": {"agree": 23, "disagree": 0}, "on_each_pair's_order": {"agree": 165, "disagree": 3, "too_close_to_tell": 85}, "mean_difference": -0.553, "mean_absolute_difference_as_percent_of_the_mean_size": 13.5, "mean_absolute_difference_in_changes_between_members_as_percent_of_their_mean_size": 31.7}, "B2GP-PLYP-D3(BJ) against ωB97M-V": {"on_each_member's_sign": {"agree": 23, "disagree": 0}, "on_each_pair's_order": {"agree": 178, "disagree": 0, "too_close_to_tell": 75}, "mean_difference": -0.461, "mean_absolute_difference_as_percent_of_the_mean_size": 11.2, "mean_absolute_difference_in_changes_between_members_as_percent_of_their_mean_size": 28.7}, "CCSD(T) against ωB97M-V": {"on_each_member's_sign": {"agree": 6, "disagree": 0}, "on_each_pair's_order": {"agree": 13, "disagree": 0, "too_close_to_tell": 2}, "mean_difference": -0.213, "mean_absolute_difference_as_percent_of_the_mean_size": 5.0, "mean_absolute_difference_in_changes_between_members_as_percent_of_their_mean_size": 19.7}}}, {"quantity": "the peak of the total cross section for ionisation by electrons, in Å²", "methods_and_checks": ["The binary-encounter-Bethe (BEB) model, on PySCF's Hartree–Fock orbitals with its threshold moved to DFT's ionisation energy, or on G₀W₀'s levels from ωB97X-D3(BJ). Both have core potentials beyond Ne. On 1 measured peak cross section of a transition metal's compound, BEB on Hartree–Fock's levels is off by 0.30 Å² (2.0%), but that is too few to judge."], "members": [{"member": "WHCl5 (X = H)", "BEB on Hartree–Fock's levels": 19.0, "BEB on G₀W₀'s levels": 22.5}, {"member": "WEtCl5 (X = Et)", "BEB on Hartree–Fock's levels": 24.1, "BEB on G₀W₀'s levels": 28.5}, {"member": "W(iPr)Cl5 (X = iPr, isopropyl)", "BEB on Hartree–Fock's levels": 26.6, "BEB on G₀W₀'s levels": 31.5}, {"member": "W(tBu)Cl5 (X = tBu, tert-butyl)", "BEB on Hartree–Fock's levels": 29.1, "BEB on G₀W₀'s levels": 34.5}, {"member": "W(CF3)Cl5 (X = CF3, trifluoromethyl)", "BEB on Hartree–Fock's levels": 21.6, "BEB on G₀W₀'s levels": 25.8}, {"member": "W(vinyl)Cl5 (X = vinyl, vinyl)", "BEB on Hartree–Fock's levels": 23.3, "BEB on G₀W₀'s levels": 27.7}, {"member": "WPhCl5 (X = Ph)", "BEB on Hartree–Fock's levels": 30.8, "BEB on G₀W₀'s levels": 36.5}, {"member": "WFCl5 (X = F)", "BEB on Hartree–Fock's levels": 18.6, "BEB on G₀W₀'s levels": 22.3}, {"member": "WCl6 (X = Cl)", "BEB on Hartree–Fock's levels": 21.6, "BEB on G₀W₀'s levels": 25.3}, {"member": "WCl5(NCO) (X = NCO, isocyanato)", "BEB on Hartree–Fock's levels": 21.8, "BEB on G₀W₀'s levels": 26.3}, {"member": "WCl5(NH2) (X = NH2, amido)", "BEB on Hartree–Fock's levels": 21.1, "BEB on G₀W₀'s levels": 25.1}, {"member": "WCl5(NHMe) (X = NHMe, methylamido)", "BEB on Hartree–Fock's levels": 23.6, "BEB on G₀W₀'s levels": 28.0}, {"member": "WCl5(NHtBu) (X = NHtBu, tert-butylamido)", "BEB on Hartree–Fock's levels": 30.6, "BEB on G₀W₀'s levels": 36.3}, {"member": "WCl5(NEtMe) (X = NEtMe, ethylmethylamido)", "BEB on Hartree–Fock's levels": 28.4, "BEB on G₀W₀'s levels": 33.7}, {"member": "WCl5(NEt2) (X = NEt2, diethylamido)", "BEB on Hartree–Fock's levels": 30.8, "BEB on G₀W₀'s levels": 36.6}, {"member": "WCl5(NiPr2) (X = NiPr2, diisopropylamido)", "BEB on Hartree–Fock's levels": 35.6, "BEB on G₀W₀'s levels": 42.2}, {"member": "WCl5(OH) (X = OH, hydroxo)", "BEB on Hartree–Fock's levels": 20.2, "BEB on G₀W₀'s levels": 23.9}, {"member": "WCl5(OEt) (X = OEt, ethoxo)", "BEB on Hartree–Fock's levels": 25.1, "BEB on G₀W₀'s levels": 29.6}, {"member": "WCl5(OiPr) (X = OiPr, isopropoxo)", "BEB on Hartree–Fock's levels": 27.8, "BEB on G₀W₀'s levels": 32.3}, {"member": "WCl5(OtBu) (X = OtBu, tert-butoxo)", "BEB on Hartree–Fock's levels": 30.2, "BEB on G₀W₀'s levels": 35.2}, {"member": "WCl5(OSiMe3) (X = OSiMe3, trimethylsiloxo)", "BEB on Hartree–Fock's levels": 31.4, "BEB on G₀W₀'s levels": 36.5}, {"member": "WCl5(SH) (X = SH, sulfanyl)", "BEB on Hartree–Fock's levels": 22.2, "BEB on G₀W₀'s levels": 26.4}, {"member": "WCl5(SMe) (X = SMe, methanethiolato)", "BEB on Hartree–Fock's levels": 24.8, "BEB on G₀W₀'s levels": 29.6}], "agreement": {"BEB on G₀W₀'s levels against BEB on Hartree–Fock's levels": {"on_each_member's_sign": {"agree": 23, "disagree": 0}, "on_each_pair's_order": {"agree": 248, "disagree": 1, "too_close_to_tell": 4}, "mean_difference": 4.7, "mean_absolute_difference_as_percent_of_the_mean_size": 18.4, "mean_absolute_difference_in_changes_between_members_as_percent_of_their_mean_size": 16.9}}}, {"quantity": "the mean static electronic polarisability, in Å³", "methods_and_checks": ["ωB97M-V without its VV10 term, in PySCF, with all electrons in x2c-TZVPPall and diffuse functions. The polarisability is the electronic part alone, from the dipole in small static fields. The check that follows covers only the members that are marked as within it. On 16 measured polarisabilities (of hydrides, halides, three metallocenes and OsO4), ωB97M-V is off by a mean of 0.31 Å³ (3.6%), which passes the limit of 6% that was set beforehand, as do its trends."], "members": [{"member": "WHCl5 (X = H)", "ωB97M-V": 18.2}, {"member": "WEtCl5 (X = Et)", "ωB97M-V": 22.6}, {"member": "W(iPr)Cl5 (X = iPr, isopropyl)", "ωB97M-V": 24.3}, {"member": "W(tBu)Cl5 (X = tBu, tert-butyl)", "ωB97M-V": 26.3}, {"member": "W(CF3)Cl5 (X = CF3, trifluoromethyl)", "ωB97M-V": 20.8}, {"member": "W(vinyl)Cl5 (X = vinyl, vinyl)", "ωB97M-V": 23.0}, {"member": "WPhCl5 (X = Ph)", "ωB97M-V": 30.8}, {"member": "WFCl5 (X = F)", "ωB97M-V": 18.9}, {"member": "WCl6 (X = Cl)", "ωB97M-V": 21.4}, {"member": "WCl5(NCO) (X = NCO, isocyanato)", "ωB97M-V": 23.5}, {"member": "WCl5(NH2) (X = NH2, amido)", "ωB97M-V": 20.4}, {"member": "WCl5(NHMe) (X = NHMe, methylamido)", "ωB97M-V": 22.4}, {"member": "WCl5(NHtBu) (X = NHtBu, tert-butylamido)", "ωB97M-V": 27.9}, {"member": "WCl5(NEtMe) (X = NEtMe, ethylmethylamido)", "ωB97M-V": 26.3}, {"member": "WCl5(NEt2) (X = NEt2, diethylamido)", "ωB97M-V": 28.2}, {"member": "WCl5(NiPr2) (X = NiPr2, diisopropylamido)", "ωB97M-V": 31.5}, {"member": "WCl5(OH) (X = OH, hydroxo)", "ωB97M-V": 19.6}, {"member": "WCl5(OEt) (X = OEt, ethoxo)", "ωB97M-V": 23.7}, {"member": "WCl5(OiPr) (X = OiPr, isopropoxo)", "ωB97M-V": 25.5}, {"member": "WCl5(OtBu) (X = OtBu, tert-butoxo)", "ωB97M-V": 27.1}, {"member": "WCl5(OSiMe3) (X = OSiMe3, trimethylsiloxo)", "ωB97M-V": 28.6}, {"member": "WCl5(SH) (X = SH, sulfanyl)", "ωB97M-V": 22.5}, {"member": "WCl5(SMe) (X = SMe, methanethiolato)", "ωB97M-V": 24.6}]}]}